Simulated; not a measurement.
{"subject": "Segregation of Cl in place of Ni to the coincidence interface of NiAl(110) with Ta-terminated WC-type TaN(0001)", "series": ["Guests in place of Ni at the coincidence interface of NiAl(110) with Ta-terminated WC-type TaN(0001), in which the guest changes", "Cl in place of Ni at the interfaces of NiAl (CsCl type), in which the other material or the faces that meet changes"], "method": "Plane-wave PAW r²SCAN, at a cutoff of 510 eV, with no spin–orbit coupling, zero-point energy or entropy. The periodic cell has 296 sites and one guest for every 1.51 nm² of the interface, 11.8 Å from its images. Its size is fixed, and its second interface, whose atoms are held, is 12.5 Å away across the NiAl. The learned potential PET-MAD proposed forms at the interface from 104 starts. r²SCAN relaxed 7 of those forms, mostly the likeliest to be lowest. The perfect crystal, in a cell of 128 sites, was searched likewise. Throughout, the perfect crystal included, the guest replaces one Ni atom. It may prefer another sort of site, which isn't compared here. A guest beside a vacancy wasn't tried, and a large one may lie lower there. Nor was it tried on the sites of the TaN or inside that, where it may lie lower. Relaxations ran to 0.015 eV/Å, looser than the program's default, on 3 k-points with a Gaussian smearing of 0.25 eV. Each energy is a single point on 17 k-points, at a smearing of 0.15 eV, with a search for lower electronic states, extrapolated to no smearing. In those the program solves a few k-points and interpolates to the rest, which isn't its default, and the search's trials take a coarser mesh. The other cells' meshes are about as dense. The other methods are such single points on r²SCAN's lowest structures, scaled to their own volume of NiAl: PBEsol (480 eV, lengths × 0.9993) and RPBE (480 eV, lengths × 1.0186). Neighbours are an element's atoms up to 1.25 times as far as its nearest. A Bader charge is left out where the program warned that the basins are ill-defined. A segregation energy is a form's energy less that of the guest's lowest form in the perfect crystal, so a negative one means that the interface binds it. Whether the guest would dissolve or precipitate isn't tested.", "known_errors": "In our tests on 6 cases at interfaces, twice the area moved the lowest segregation energy by 0.04 eV on average (8% of the mean size, and at most 0.11 eV), and the change in the work of separation by 0.07 eV on average (8% of the mean size, and at most 0.18 eV). Harder searches on other potentials found a form over 0.05 eV lower, in the bulk or at the interface, in none of 20 random cases, and on the faces in 4 of 20. None of those tests had a compound wire or SiO2. ", "lab_check": "Too few measurements could be compared to pass or fail our segregation energies at interfaces. Against the only one, a loosely measured enthalpy at Al's interface with Al₂O₃, r²SCAN bound the guest too weakly, by 57% of the measured size.", "clean_interface": {"method": "r²SCAN", "surface_cells_of_wire_and_partner": [13, 20], "angle_between_their_shortest_lattice_vectors_deg": 16.1, "wire_strain_percent": 0, "partner_principal_strains_percent": [1.5, -0.6], "wire_thickness_A": 12.5, "partner_thickness_A": 11.0, "wire_atoms_in_a_full_layer": 26, "wire_atoms_added_at_the_interface": 0, "wires_outer_layers": [{"atoms": 26, "spacing_from_the_partners_first_layer_A": 2.31}], "pairs_across_the_interface": {"Al-N": {"shortest_A": 3.79}, "Al-Ta": {"shortest_A": 2.63, "within_3.49_A": {"pairs_per_nm2": 24.5, "mean_A": 2.92}}, "Ni-N": {"shortest_A": 3.62}, "Ni-Ta": {"shortest_A": 2.47, "within_3.53_A": {"pairs_per_nm2": 26.5, "mean_A": 2.9}}}, "work_of_separation_J_m2": 4.13, "work_of_parting_one_layer_within_the_wire_J_m2": 3.11, "found_by": "learned potentials' searches over translations and the number of the wire's formula units, with the lowest forms relaxed in r²SCAN. The orientation and termination were chosen, and the interface was kept sharp."}, "in_the_perfect_crystal": [{"form": "in place of Ni", "r²SCAN": {"site_without_the_guest": {"neighbours": "8 Al at a mean 2.48 Å and 6 Ni at a mean 2.86 Å", "Voronoi_volume_A3": 11.7}, "guest_to_neighbours_A": {"Al": [2.58, 2.58, 2.59, 2.59, 2.59, 2.59, 2.6, 2.6], "Ni": [2.97, 2.97, 2.98, 2.98, 2.99, 2.99]}, "guest_Voronoi_volume_A3": 13.3, "largest_move_of_the_host_A": 0.12, "guest_Bader_charge_e": -1.19}}], "at_the_interface": [{"form": "in place of Ni, 0.4 Å from the plane", "such_places_per_nm2": 0.66, "r²SCAN": {"site_without_the_guest": {"neighbours": "6 Al at a mean 2.54 Å, 4 Ni at a mean 2.89 Å and 3 Ta at a mean 2.78 Å", "Voronoi_volume_A3": 13.1}, "guest_off_that_site_A": 0.65, "guest_to_neighbours_A": {"Ta": [2.35, 2.37, 2.41], "Al": [2.72, 2.78, 2.85, 2.88, 3.04, 3.31], "Ni": [2.81, 3.33, 3.48], "N": [3.04]}, "guest_Voronoi_volume_A3": 14.9, "largest_move_of_the_host_A": 0.34, "segregation_energy_eV": -1.56}}, {"form": "in place of Ni, 0.4 Å from the plane", "such_places_per_nm2": 0.66, "r²SCAN": {"site_without_the_guest": {"neighbours": "6 Al at a mean 2.51 Å, 3 Ta at a mean 2.85 Å and 3 Ni at a mean 2.85 Å", "Voronoi_volume_A3": 13.1}, "guest_off_that_site_A": 0.75, "guest_to_neighbours_A": {"Ta": [2.3, 2.41, 2.46], "Al": [2.55, 2.71, 2.8, 3.03, 3.13, 3.17], "N": [3.08]}, "guest_Voronoi_volume_A3": 15.0, "largest_move_of_the_host_A": 0.3, "guest_Bader_charge_e": -1.01, "segregation_energy_eV": -1.5}}, {"form": "in place of Ni, 0.4 Å from the plane (the roomiest site)", "such_places_per_nm2": 0.66, "r²SCAN": {"site_without_the_guest": {"neighbours": "6 Al at a mean 2.55 Å, 3 Ta at a mean 2.85 Å and 4 Ni at a mean 2.88 Å", "Voronoi_volume_A3": 13.4}, "guest_off_that_site_A": 0.78, "guest_to_neighbours_A": {"Ta": [2.35, 2.35, 2.46], "Al": [2.49, 2.92, 2.94, 2.95, 3.04], "Ni": [2.92, 3.31, 3.4, 3.57], "N": [3.05]}, "guest_Voronoi_volume_A3": 15.2, "largest_move_of_the_host_A": 0.37, "guest_Bader_charge_e": -0.99, "segregation_energy_eV": -1.42}}, {"form": "in place of Ni, 0.4 Å from the plane", "such_places_per_nm2": 0.66, "r²SCAN": {"site_without_the_guest": {"neighbours": "6 Al at a mean 2.54 Å, 2 Ni at a mean 2.75 Å and 3 Ta at a mean 2.79 Å", "Voronoi_volume_A3": 12.9}, "guest_off_that_site_A": 0.76, "guest_to_neighbours_A": {"Ni": [2.26], "Al": [2.33, 2.82], "Ta": [2.36, 2.41, 2.44], "N": [3.05]}, "guest_Voronoi_volume_A3": 14.1, "largest_move_of_the_host_A": 0.24, "guest_Bader_charge_e": -1.1, "segregation_energy_eV": -1.34}}, {"form": "in place of Ni, 0.4 Å from the plane", "such_places_per_nm2": 0.66, "r²SCAN": {"site_without_the_guest": {"neighbours": "6 Al at a mean 2.49 Å, 2 Ta at a mean 2.65 Å and 4 Ni at a mean 3.01 Å", "Voronoi_volume_A3": 13.0}, "guest_off_that_site_A": 0.84, "guest_to_neighbours_A": {"Ta": [2.32, 2.35, 2.49], "Al": [2.44, 2.6, 2.92, 3.04], "Ni": [3.03, 3.26, 3.45, 3.46, 3.69], "N": [3.06]}, "guest_Voronoi_volume_A3": 14.7, "largest_move_of_the_host_A": 0.45, "segregation_energy_eV": -1.26}}, {"form": "in place of Ni, 0.5 Å from the plane", "such_places_per_nm2": 0.66, "r²SCAN": {"site_without_the_guest": {"neighbours": "6 Al at a mean 2.51 Å, 3 Ni at a mean 2.78 Å and 3 Ta at a mean 2.85 Å", "Voronoi_volume_A3": 12.9}, "guest_off_that_site_A": 0.62, "guest_to_neighbours_A": {"Ta": [2.39, 2.42, 2.46], "Al": [2.7, 2.71, 2.73, 2.84, 2.98, 3.18], "Ni": [2.84, 3.3, 3.34, 3.45]}, "guest_Voronoi_volume_A3": 14.7, "largest_move_of_the_host_A": 0.29, "segregation_energy_eV": -1.1}}, {"form": "in place of Ni, 2.9 Å from the plane (the tightest site)", "such_places_per_nm2": 0.66, "r²SCAN": {"site_without_the_guest": {"neighbours": "8 Al at a mean 2.48 Å and 6 Ni at a mean 2.86 Å", "Voronoi_volume_A3": 11.6}, "guest_off_that_site_A": 0.6, "guest_to_neighbours_A": {"Ni": [2.27, 2.71], "Al": [2.29, 2.36, 2.51, 2.74, 2.76, 2.76]}, "guest_Voronoi_volume_A3": 13.2, "largest_move_of_the_host_A": 0.51, "segregation_energy_eV": 0.16}}], "lowest_form": {"segregation_energy_eV": {"r²SCAN": -1.56, "PBEsol": -1.42, "RPBE": -1.33}, "agreement": "The methods agree on the sign. In r²SCAN, PBEsol and RPBE the interface binds the guest. They span 0.23 eV, or 15% of the largest."}, "cohesion": {"method": "The cell is parted between its two materials by 13 Å of vacuum, with a dipole correction, and relaxed. The change in the work of separation is the guest's energy on the faces less that in its lowest form at the interface (Rice and Wang's measure), so a positive one strengthens it and a negative one embrittles it. This is ideal brittle parting, with no plasticity, and it matters only as far as the guest gathers there. r²SCAN relaxed 6 of the potential's forms on the faces. The two materials stay joined at the cell's second interface.", "lab_check": "This sort missed its lab check, of the sign of a guest's effect on adhesion. With the guest in the lowest form that counted on either face, r²SCAN (in some cases r²SCAN+rVV10) had the right sign in 12 of 13 cases where it lowers a measured adhesion, and in 6 of 11 where it raises one (3 of 11 before we found values on oxides' faces unsound, and stopped counting them). With the guest kept on the wire's face those were 9 of 13 and 9 of 11. Most of the measurements are loose, and a bare face can be far more reactive than a real one.", "doubts": ["Some of these results are doubtful; see the notes after them."], "with_the_guest_on_the_face_of_the_wire": {"form": "1.6 Å beyond the outermost plane of the face of NiAl, with one Ni site left empty 2.5 Å away", "r²SCAN": {"site_without_the_guest": {"neighbours": "6 Al at a mean 2.46 Å and 4 Ni at a mean 2.84 Å"}, "guest_off_that_site_A": 2.51, "guest_to_neighbours_A": {"Al": [2.26], "Ni": [2.35]}, "largest_move_of_the_host_A": 0.16, "guest_Bader_charge_e": -0.78, "change_in_work_function_eV": 0.0, "segregation_energy_eV": -5.03}, "change_in_work_of_separation_eV_per_guest": {"r²SCAN": -3.47, "PBEsol": -2.94, "RPBE": -3.13}, "at_this_coverage": {"r²SCAN": {"J_m2": -0.37, "percent_of_the_clean_work": -8.9}}, "agreement": "The methods agree on the sign. In r²SCAN, PBEsol and RPBE it lowers the work of this parting, which isn't the easiest. They span 0.53 eV, or 15% of the largest."}, "with_the_guest_on_the_face_of_the_other_material": {"form": "1.8 Å beyond the outermost plane of the face of TaN, with one Ni site left empty on the other face", "r²SCAN": {"site_without_the_guest": {"neighbours": "6 Al at a mean 2.45 Å and 4 Ni at a mean 2.83 Å"}, "guest_to_neighbours_A": {"Ta": [2.53, 2.53, 2.53], "N": [3.23]}, "largest_move_of_the_host_A": 0.13, "guest_Bader_charge_e": -0.7, "change_in_work_function_eV": -0.13, "segregation_energy_eV": -6.45}, "change_in_work_of_separation_eV_per_guest": {"r²SCAN": -4.89, "PBEsol": -4.37, "RPBE": -4.4}, "at_this_coverage": {"r²SCAN": {"J_m2": -0.52, "percent_of_the_clean_work": -12.6}}, "agreement": "The methods agree on the sign. In r²SCAN, PBEsol and RPBE it lowers the work of separation of the interface. They span 0.52 eV, or 11% of the largest."}, "notes_on_the_results": {"doubts": ["In r²SCAN, on the faces, the cell without the guest is magnetic, which may be an artefact.", "The clean NiAl parts more easily within itself, so this isn't where the joint would break, and its own atoms may also gain by staying on the other face."]}}, "structure": {"about": "The lowest form at the interface, relaxed in r²SCAN, in Å, from the guest outwards. The interface is normal to z.", "cell": [[-8.591, 8.099, 0.0], [-5.727, -12.149, 0.0], [-0.058, 0.435, 23.472]], "atoms": "Cl 0.00 0.00 0.00; Ta -1.23 -1.14 1.65; Ta 1.74 -0.33 1.57; Ta -0.44 1.75 1.60; Al -1.42 2.14 -0.88; Al 1.75 1.92 -1.00; Ni -2.70 -0.18 -0.76; Al 1.88 -1.98 -0.80; Al -1.40 -2.39 -0.77; N 0.02 0.08 3.04; Al -1.15 0.00 -2.82; Al 1.72 -0.01 -2.83; Ni 3.25 0.08 -0.70; Ni 0.26 -2.10 -2.76; Ni 0.23 2.03 -2.89; Ta 0.94 -3.16 1.56; Ta -3.34 0.85 1.53; Ni 0.31 3.70 -0.77; Ta 2.43 2.54 1.52; Ni 0.42 -4.05 -0.77; N -0.71 -2.76 3.04; N 2.14 -1.95 3.03; N -2.87 -0.74 3.00; N -2.14 2.09 2.99; N 2.89 0.89 3.00; N 0.74 2.94 2.99; Ni -2.53 -1.96 -2.92; Ni -2.56 2.06 -2.92; Al -3.98 2.23 -0.80; Ta -1.84 -3.99 1.55; Ni 3.22 -1.96 -2.81; Ta 3.75 -2.37 1.57; Ta -4.05 -1.96 1.47; Al -4.14 -1.99 -1.16; Ta -1.19 -1.14 4.46; Ta 1.67 -0.33 4.44; Ta -2.65 3.67 1.49; Ta -0.47 1.70 4.43; Ni 3.21 2.08 -2.89; Ni 0.27 0.05 -4.81; Ta 4.56 0.43 1.54; Ta 0.22 4.60 1.52; Al -3.98 0.08 -2.90; Al -1.22 -4.04 -2.83; Ni -2.49 4.36 -0.89; Al 4.59 2.10 -0.80; Al -1.09 4.10 -2.87; Ni 3.15 4.02 -0.70; Ni 3.33 -3.86 -0.69; Al 4.81 -1.76 -0.83; Al 1.79 -4.00 -2.78; Ni -3.19 -4.08 -0.55; Ni -5.17 0.16 -0.72; Al 1.70 4.05 -2.84; Al -1.13 -1.98 -4.89; Al 4.64 0.09 -2.81; Al -1.13 2.08 -4.93; Al 1.71 -1.98 -4.81; Ni -2.55 0.06 -4.91; Ta 0.96 -3.17 4.44; Al 1.72 2.06 -4.89; Ta -3.35 0.88 4.42; Ta 2.39 2.51 4.42; Ni 3.16 0.05 -4.82; N 1.43 -4.78 3.01; N -3.56 -3.58 2.98; N 0.00 0.07 5.88; N -1.45 4.92 2.99; N 4.99 -1.16 3.02; N -5.03 1.27 2.98; N 3.58 3.73 3.01; Al -1.33 -5.81 -0.75; Al 1.61 5.89 -0.79; Ta 0.22 -5.99 1.56; Ni 6.15 0.23 -0.76; Ta 3.08 -5.21 1.55; Ta -1.91 -3.98 4.44; Ni 0.28 -4.01 -4.80; Al -0.96 6.15 -0.90; Ta -4.06 -1.96 4.40; Ta 3.82 -2.36 4.44; Ta 0.24 4.53 4.42; Ta -2.63 3.71 4.41; Ta 4.53 0.48 4.44; Al 1.82 -6.05 -0.78; Al -4.06 -4.00 -2.87; Al -3.94 4.15 -2.84; Ni 0.30 4.08 -4.91; Ta 5.24 3.32 1.56; Ta 3.10 5.37 1.56; N -1.42 -5.60 3.03; N -0.71 -2.77 5.88; N 2.15 -1.96 5.88; N -2.87 -0.74 5.87; Ni 0.24 -5.97 -2.74; Ni -5.54 -1.91 -2.99; N 4.28 -3.99 3.00; N -2.15 2.10 5.86; N 0.72 2.91 5.87; N 2.87 0.88 5.88; Al -4.00 -1.95 -4.92; N 1.43 5.75 3.01; Al -3.99 2.09 -4.89; N -5.74 -1.55 2.97; N 5.72 1.68 3.01; Al 4.57 4.13 -2.78; Ni -2.60 -3.96 -4.87; Ni 0.32 6.13 -2.94; Ni -2.53 4.12 -4.90; Al 4.61 -1.96 -4.86; Ni 6.05 2.14 -2.84; Ni 3.18 -3.98 -4.83; Al 4.60 2.08 -4.87; Ta -1.98 6.55 1.54; Al -1.12 0.07 -6.94; Al 1.68 0.07 -6.83; Ni 3.14 4.09 -4.85; Al -6.91 -1.62 -0.80; Ni 0.30 -1.97 -6.89; Ni -2.68 -6.05 -2.81; Ni -2.47 6.16 -2.90; Ni 0.29 2.12 -6.98; Ni -5.45 0.07 -4.86; Ni 3.25 -5.98 -2.83; Ta 0.24 -6.00 4.44; Ta 3.10 -5.20 4.43; Ta -1.20 -1.15 7.32; Ta 1.67 -0.34 7.32; Ta -0.48 1.69 7.31; Ta 0.97 7.36 1.54; Ta 3.10 5.34 4.44; Ta -6.21 0.07 4.42; Ta 5.25 3.31 4.44; Ni -2.57 2.07 -6.92; Ni -2.57 -1.95 -6.97; N 1.43 -4.79 5.88; N -3.58 -3.57 5.86; Ni 6.05 0.04 -4.85; Ni 3.14 -1.95 -6.84; N -1.43 4.93 5.86; Al -1.18 -6.01 -4.81; N 5.01 -1.14 5.88; Ni 0.15 -7.78 -0.68; N 3.58 3.71 5.88; N -5.01 1.29 5.87; Ni 3.16 2.08 -6.89; Al 1.72 -6.00 -4.79; Al -1.09 6.13 -4.94; Al -4.01 0.05 -6.90; Al -1.15 -3.97 -6.87; Ta 0.95 -3.18 7.33; Al 1.73 6.13 -4.91; Al 1.73 -3.98 -6.82; Ta -3.34 0.89 7.31; Ta 2.39 2.50 7.32; Ta -1.91 6.54 4.42; Al -1.14 4.11 -6.95; N 0.70 -7.62 3.01; Al 4.59 0.05 -6.85; Al 1.75 4.11 -6.93; N -1.43 -5.60 5.88; N 1.43 5.74 5.87; N -5.72 -1.55 5.85; N -0.72 7.75 3.01; N -4.30 4.12 5.87; N 5.72 1.69 5.88; Ni 0.06 8.35 -0.68; Ta 2.31 -8.04 1.51; Ta -1.91 -3.99 7.31; Ta -4.06 -1.95 7.29; Ta 3.82 -2.36 7.32; Al 1.74 -7.94 -2.78; Ta 0.24 4.53 7.30; Ta -2.62 3.72 7.30; Ta 4.53 0.47 7.34; Ta 0.95 7.36 4.42; Al -6.90 -1.95 -4.92; N 0.00 0.05 8.74; Al -1.12 8.20 -2.85; Al -4.00 4.10 -6.86; Al -4.00 -3.98 -6.95; Ni 0.34 0.14 -8.97; Ni -5.45 -1.94 -6.93; Ni 0.27 -5.98 -6.80; N -0.74 -2.78 8.73; Al 4.59 4.11 -6.84; N 2.15 -1.97 8.73; N -2.85 -0.74 8.73; N 0.70 2.90 8.72; N -2.14 2.11 8.72; Al -1.10 -1.89 -8.97; N 2.85 0.87 8.76; Al 1.74 -1.92 -8.89; Ni 0.33 6.11 -6.97; Ni 3.09 0.09 -8.77; Al -1.18 2.09 -8.99; Ni -2.62 0.05 -8.96; Ni 0.27 -8.01 -4.79; Al 1.78 2.16 -8.95; Ni 6.02 2.05 -6.89; Ta 0.24 -6.01 7.34; Ni -2.55 -6.01 -6.89; Ta 3.10 -5.19 7.33; Ta -1.21 9.32 1.58; Ni 0.30 8.19 -4.91; Ta 3.10 5.33 7.32; Ta -6.20 0.08 7.31; Ni -2.57 6.14 -6.91; Ta 5.25 3.31 7.32; Ni 3.14 -6.03 -6.84; N 0.72 -7.63 5.88; Ni 0.35 -3.93 -8.85; N -0.72 7.76 5.86; Ni 0.30 4.11 -9.01; Al -4.04 2.02 -8.92; Ta -1.91 6.56 7.31; Al -4.05 -2.01 -8.98; N -3.59 -3.56 8.71; N 1.43 -4.81 8.77; N -1.42 4.93 8.71; Ni -2.52 -3.95 -8.97; N -4.98 1.30 8.75; N 3.57 3.69 8.76; Al 4.53 -1.99 -8.88; N 5.04 -1.15 8.76; Ni -2.66 4.07 -8.94; Ni 3.16 -4.02 -8.82; Al 4.64 2.11 -8.89; Ta 1.66 -0.40 10.16; Ta -0.48 1.69 10.18; Ta -1.19 -1.20 10.20; Ni 3.26 4.15 -8.92; Ta 0.95 7.36 7.30; Ni -5.55 0.02 -8.84; Ta -1.20 9.38 4.42; N -1.45 -5.62 8.76; N -5.71 -1.54 8.71; N 1.43 5.74 8.73; N -4.29 4.13 8.73; N 5.73 1.70 8.74; Al 1.68 -8.03 -6.83; Ni 6.07 0.01 -8.82; Ta 0.87 -3.18 10.20; Al -1.10 8.14 -6.90; Ta -3.27 0.90 10.19; Al -1.11 -5.94 -8.90; Ta 2.30 2.47 10.21; Al 1.69 -6.00 -8.83; Al -1.17 6.06 -8.96; Al 1.80 6.13 -8.98; Al -1.17 0.03 -10.97; Al 1.78 0.43 -10.96; Ta -2.00 -4.00 10.18; Ta -4.06 -1.94 10.18; Ta 3.84 -2.35 10.20; Ta 0.21 4.53 10.18; Ta -2.62 3.75 10.17; Ni 0.53 -1.76 -11.00; Ta 4.55 0.47 10.25; Ni 0.15 2.28 -11.04; Al -6.89 -2.02 -8.95; Al 4.54 0.08 -10.59; Ni -2.65 1.94 -11.06; Ni -2.67 -1.89 -11.09; Ni 3.04 -1.75 -11.03; Al -0.94 -3.69 -10.94; N 0.73 -7.63 8.75; Al 1.90 -3.92 -10.83; N -0.71 7.78 8.70; Al -4.27 -0.13 -10.90; Al 1.88 3.97 -10.97; Al -1.30 4.26 -10.98; Ta 3.11 -5.14 10.25; Ta -6.13 0.08 10.19; Ta 3.07 5.31 10.20; Ni 3.63 2.22 -11.12; Ni 0.27 -8.00 -8.81; Ta 0.23 -6.06 10.25; Ta 5.26 3.29 10.21; Ta -1.19 9.39 7.29; Ni 0.27 8.08 -9.01; Ta -1.84 6.55 10.19; Ni 0.34 -5.72 -10.87; Al -3.96 -3.98 -10.97; Al -4.09 3.92 -10.94; Ni 0.50 5.93 -11.01; Ta 0.93 7.37 10.17; Ni -5.65 -2.14 -11.09; Ni -2.41 -5.86 -11.04; Ni 6.13 1.78 -11.09; Ni 3.04 -6.24 -10.83; Ni -3.08 6.09 -11.14; Al -1.05 -7.83 -10.93; Al -1.18 7.76 -10.99; Al 1.51 -8.10 -10.85; Ta -1.17 9.44 10.13"}, "run_times": ["relaxations with the learned potential PET-MAD, which propose the guest's sites, 3 runs (128 to 296 atoms): 102 to 899 s each on 16 vCPUs (AMD EPYC).", "r²SCAN relaxation, 5 runs (128 atoms): 128 to 341 s each on 8 vCPUs (AMD EPYC).", "r²SCAN single point, with a search for lower electronic states, in the DFT code, 12 runs (128 to 296 atoms): 36 to 715 s each on one H200.", "r²SCAN single point, with a search for lower electronic states, in the DFT code (128 atoms): 394 s on 16 vCPUs (AMD EPYC).", "PBEsol stresses of the perfect crystal, for its lattice, in the DFT code (2 atoms): 5 s on 16 vCPUs (AMD EPYC).", "PBEsol single point, with a search for lower electronic states, in the DFT code (128 atoms): 133 s on 16 vCPUs (Intel Xeon).", "PBEsol single point, with a search for lower electronic states, in the DFT code, 6 runs (128 to 296 atoms): 19 to 104 s each on one H200.", "RPBE stresses of the perfect crystal, for its lattice, in the DFT code (2 atoms): 7 s on 16 vCPUs (AMD EPYC).", "RPBE single point, with a search for lower electronic states, in the DFT code (128 atoms): 75 s on 16 vCPUs (AMD EPYC).", "RPBE single point, with a search for lower electronic states, in the DFT code (128 atoms): 23 s on one H100.", "r²SCAN relaxation, 9 runs (296 atoms): 529 to 860 s each on 16 vCPUs (AMD EPYC).", "r²SCAN relaxation, 9 runs (296 atoms): 19 to 43 s each on one H200.", "RPBE single point, with a search for lower electronic states, in the DFT code, 5 runs (296 atoms): 45 to 187 s each on one H200."]}